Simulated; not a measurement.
{"title": "NH₂* + H* → NH* + H₂(g), at two neighbouring top atoms (Ga–NH₂ and Ga–H) on otherwise H-covered GaN(0001)", "sort": "elimination from an adsorbed fragment", "process": "epitaxy on GaN from the vapour, or its doping, pretreatment or contamination", "equation": "NH₂* + H* → NH* + H₂(g)", "surface": "H-covered GaN(0001): the face that ends in Ga. Three top atoms in four bear H, except at the reacting site. The site is two neighbouring top atoms (Ga and Ga), of which the first bears NH₂ and the second H. In the equation, * marks a group on the surface.", "series": [{"series": "elimination from an adsorbed fragment, as the reaction changes (crystal: GaN; face: (0001); cover of the other sites: H; site: two neighbouring top atoms)", "what_changes": "the reaction", "here": "NH₂* + H* → NH* + H₂(g), at two neighbouring top atoms (Ga–NH₂ and Ga–H), with one top atom in four uncovered"}, {"series": "elimination from an adsorbed fragment, as the crystal changes (reaction: NH₂* + H* → NH* + H₂(g); face: (0001); cover of the other sites: H; site: two neighbouring top atoms)", "what_changes": "the crystal", "here": "GaN, at two neighbouring top atoms (Ga–NH₂ and Ga–H), with one top atom in four uncovered"}], "method": {"slab": "The slab has 8 atomic layers, and was built at the bulk's r²SCAN+rVV10 lattice constants. Its lowest two layers are held, as is the underside's ending of H on three dangling bonds in four and BF₃ on the fourth. The top's reconstruction and cover were chosen, and weren't tested against others. For this record DFT relaxed all but the 45 held atoms of the slab's 128 (Ga₄₈B₃N₄₉H₁₉F₉), in a periodic cell of 11.01 by 11.01 Å at 120° (1.05 nm²) that is 25 Å high.", "dft": "Plane-wave PAW DFT in our DFT code, with a cutoff of 570 eV (around which the plane waves fade out), a 2×2 mesh of k-points shifted from Γ by 0.5 and 0.5 of a step, Gaussian smearing of 0.02 eV and a dipole correction. Each gas is one molecule in a box, at the same cutoff. Structures were converged on r²SCAN+rVV10's own forces, to 0.03 eV/Å unless a doubt says otherwise, by our optimiser, in which a learned potential only chooses the next point. Each energy is then a single point with a search for lower electronic states, magnetic ones included. The values in HSE06-D3(BJ), rev-vdW-DF2, RPBE and ωB97M-V are such single points on r²SCAN+rVV10's structures, and not those methods' own minima or saddles. RPBE has no dispersion term, so can put a state that dispersion binds, as it does a large adsorbed molecule, far too high.", "search": "Paths were searched with the potential PET-MAD (PET-MAD-S 1.6, learned from r²SCAN without spin), with D3(BJ) added. From 4 choices of reacting atoms it relaxed 99 poses with the bonds half made, tried to climb from 7 of them to saddles, and drove the bonds from 10 other starts, and found 17 paths, repeats included. The choices were of these sorts: the group's H leaves with the other site's H; the group's H leaves with the other site's H, and its N atom bonds to that site. 3 of the lowest paths were then tried in DFT. The record gives one that runs downhill from the gas if there is one, and otherwise the lowest, preferring those without side reactions. Each saddle has a negative curvature in DFT, and was followed down on both sides. A lower path, or another reaction altogether, may exist.", "zero_point_terms": "They are harmonic, from the vibrations of 9 atoms at and around the reacting bonds, with all the others held. Each is for r²SCAN+rVV10's own states, and needn't suit a method whose value is between others."}, "known_errors": ["This sort of step hasn't been checked against measurements. Where 17 of our saddles' energies from the gas were set against experiments, mostly for small molecules on silicon and metals, r²SCAN+rVV10 was off by 0.38 eV on average (70% of their mean size), and too low in 16. On the same structures the error was 0.30 eV (55%) in rev-vdW-DF2, 0.28 eV (51%) in RPBE.", "In 94 random steps of this kind, a second search with two to four times the tries found a path more than 0.1 eV lower, or one with no barrier, in 6, where barriers averaged 1.0 eV. Six slower ones hadn't ended, and neither search can find a mechanism that wasn't among its routes.", "On our structures, mostly of non-metals, VASP's single points repeated 133 of r²SCAN+rVV10's barriers to 0.008 eV on average (1% of their mean size), and 159 reaction energies to 0.012 eV (1%). A finer k-mesh moved such values by under 0.01 eV on average (under 1%), and by 0.17 eV at most.", "Energies are electronic ones, extrapolated to no smearing, with no zero-point, thermal or entropy terms and no spin–orbit coupling. They hold for this slab and coverage, and the slab's size wasn't varied for this case."], "doubts": ["Some of these results are doubtful; see the notes after them."], "reacting_bonds": {"site_and_mechanism": "the group's H leaves with the other site's H", "bonds_to_form": ["H128–H125"], "bonds_to_break": ["N126–H128", "Ga3–H125"]}, "outcome": "One saddle was found on the path.", "values": [{"quantity": "barrier", "definition": "The energy of the saddle less that of the surface before the step.", "eV": {"r²SCAN+rVV10": 1.93, "HSE06-D3(BJ)": 2.01, "rev-vdW-DF2": 1.84, "RPBE": 1.83, "ωB97M-V": 2.08}, "agreement": "The slab's 4 methods with dispersion span 0.24 eV, or 12% of r²SCAN+rVV10's value.", "zero_point_term_to_add_eV": {"r²SCAN+rVV10": -0.15}}, {"quantity": "reverse barrier", "definition": "The energy of the saddle less that of the path's end.", "eV": {"r²SCAN+rVV10": 0.69, "HSE06-D3(BJ)": 0.68, "rev-vdW-DF2": 0.72, "RPBE": 0.73, "ωB97M-V": 0.74}, "agreement": "The slab's 4 methods with dispersion span 0.06 eV, or 9% of r²SCAN+rVV10's value.", "zero_point_term_to_add_eV": {"r²SCAN+rVV10": 0.02}}, {"quantity": "reaction energy", "definition": "The energy of the products apart less that of the surface before the step. It's negative where the step releases energy. The surface after was relaxed from this path's end, and may not be in its lowest form.", "eV": {"r²SCAN+rVV10": 1.46, "HSE06-D3(BJ)": 1.56, "rev-vdW-DF2": 1.27, "RPBE": 1.06, "ωB97M-V": 1.58}, "agreement": "The slab's 4 methods with dispersion agree on the sign, and span 0.31 eV, or 21% of r²SCAN+rVV10's value. RPBE, without dispersion, has the same sign as r²SCAN+rVV10.", "zero_point_term_to_add_eV": {"r²SCAN+rVV10": -0.26}}, {"quantity": "reaction energy before anything leaves", "definition": "The energy of the path's end less that of the surface before the step.", "eV": {"r²SCAN+rVV10": 1.24, "HSE06-D3(BJ)": 1.33, "rev-vdW-DF2": 1.12, "RPBE": 1.1, "ωB97M-V": 1.34}, "agreement": "The slab's 4 methods with dispersion agree on the sign, and span 0.22 eV, or 18% of r²SCAN+rVV10's value. RPBE, without dispersion, has the same sign as r²SCAN+rVV10.", "zero_point_term_to_add_eV": {"r²SCAN+rVV10": -0.17}}, {"quantity": "desorption energy of what leaves", "definition": "The energy of the products apart less that of the path's end. It includes the surface's relaxation afterwards, and no barrier to it was searched for.", "eV": {"r²SCAN+rVV10": 0.22, "HSE06-D3(BJ)": 0.23, "rev-vdW-DF2": 0.16, "RPBE": -0.04, "ωB97M-V": 0.24}, "agreement": "The slab's 4 methods with dispersion agree on the sign, and span 0.08 eV, or 36% of r²SCAN+rVV10's value. RPBE, without dispersion, has the opposite sign to r²SCAN+rVV10.", "zero_point_term_to_add_eV": {"r²SCAN+rVV10": -0.09}}], "rate_constants": {"about": "log₁₀ of rates in s⁻¹ over one saddle at one site, by harmonic transition-state theory. Each takes its method's energies, and r²SCAN+rVV10's quantum vibrations of the atoms that the zero-point terms cover, with those under 50 cm⁻¹ raised to that. The spread is that of the methods with dispersion. It isn't the whole error, since tunnelling, other paths, anharmonic motion and the other atoms' entropy are left out. None is given where a barrier is too low for the theory, or from a molecule that the method binds by under 3kT. They haven't been checked against measurements, and aren't rates of growth or etching.", "tables": [{"of": "From the surface before the step over the saddle.", "rates": [{"celsius": 700, "log10_per_second": {"r²SCAN+rVV10": 4.0, "HSE06-D3(BJ)": 3.7, "rev-vdW-DF2": 4.5, "RPBE": 4.6, "ωB97M-V": 3.3}, "spread_in_decades": 1.2}, {"celsius": 900, "log10_per_second": {"r²SCAN+rVV10": 5.7, "HSE06-D3(BJ)": 5.4, "rev-vdW-DF2": 6.1, "RPBE": 6.1, "ωB97M-V": 5.0}, "spread_in_decades": 1.1}, {"celsius": 1100, "log10_per_second": {"r²SCAN+rVV10": 6.9, "HSE06-D3(BJ)": 6.6, "rev-vdW-DF2": 7.2, "RPBE": 7.2, "ωB97M-V": 6.3}, "spread_in_decades": 0.9}]}]}, "states": {"about": "All of these are r²SCAN+rVV10's, unless a key names another method. An atom's number is its place in the cell, and a bonded neighbour is any atom within about 1.3 times the sum of the covalent radii, which at a saddle can be a mere contact. Energies count from the surface before the step, with any arriving gas far away. An imaginary wavenumber is from DFT's curvature along a direction that the optimiser's model gave, so its size is a lower limit. Stiff vibrations are the harmonic ones above 1300 cm⁻¹, of the atoms around the reacting bonds alone. A slab's gap and edges are those of the whole thin slab at its k-points, surface states and underside included, so they aren't the material's own. Those points omit Γ, so they can overstate even the slab's gap, and serve only to compare states. Where a molecule has no bound empty level, its LUMO is a state of its box. The dipole is the whole cell's, and is positive where its positive end is on top.", "in_order": [{"state": "the surface before the step", "is": "a minimum", "energy_eV": 0.0, "lengths_Å": {"H128–H125": 2.08, "N126–H128": 1.02, "Ga3–H125": 1.56}, "stiff_vibrations_per_cm": [1542, 1945, 3431, 3526], "bonded_neighbours_Å": {"Ga3": "H125 1.56, N15 1.96, N13 1.96, N17 1.97", "H125": "Ga3 1.56", "N126": "H128 1.02, H127 1.02, Ga6 2.08, Ga1 2.09", "H128": "N126 1.02"}, "bader_charges_e": {"Ga3": 1.51, "H125": -0.4, "N126": -1.3, "H128": 0.4}, "gap_eV": {"r²SCAN+rVV10": 3.23, "HSE06-D3(BJ)": 4.12}, "band_edges_from_the_vacuum_eV": {"r²SCAN+rVV10": {"highest_filled": -6.6, "lowest_empty": -3.37}, "HSE06-D3(BJ)": {"highest_filled": -7.12, "lowest_empty": -3.0}}, "dipole_e_Å": 0.96}, {"state": "the path's start", "is": "a minimum", "energy_eV": 0.0, "lengths_Å": {"H128–H125": 2.08, "N126–H128": 1.02, "Ga3–H125": 1.56}}, {"state": "the saddle", "is": "a saddle", "energy_eV": 1.93, "lengths_Å": {"H128–H125": 0.81, "N126–H128": 1.91, "Ga3–H125": 1.98}, "angles_deg": {"N126–H128–H125": 167, "Ga3–H125–H128": 76}, "imaginary_wavenumber_per_cm": 452, "stiff_vibrations_per_cm": [3271, 3516], "bonded_neighbours_Å": {"Ga3": "N13 1.89, N17 1.90, N15 1.93, H128 1.96, H125 1.98", "H125": "H128 0.81, Ga3 1.98", "N126": "H127 1.02, Ga6 1.96, Ga1 1.98", "H128": "H125 0.81, Ga3 1.96"}, "bader_charges_e": {"Ga3": 1.68, "H125": -0.16, "N126": -1.41, "H128": 0.14}, "gap_eV": {"r²SCAN+rVV10": 2.65, "HSE06-D3(BJ)": 3.56}, "dipole_e_Å": 0.92}, {"state": "the path's end", "is": "a minimum", "energy_eV": 1.24, "lengths_Å": {"H128–H125": 0.76, "N126–H128": 5.03, "Ga3–H125": 3.96}, "stiff_vibrations_per_cm": [3518, 4221], "bonded_neighbours_Å": {"Ga3": "N13 1.93, N17 1.94, N15 2.00, N126 2.05", "H125": "H128 0.76", "N126": "H127 1.02, Ga6 2.04, Ga3 2.05, Ga1 2.06", "H128": "H125 0.76"}, "bader_charges_e": {"Ga3": 1.64, "H125": 0.0, "N126": -1.41, "H128": 0.02}, "gap_eV": {"r²SCAN+rVV10": 3.18, "HSE06-D3(BJ)": 4.06}, "dipole_e_Å": 1.04, "other_bonds_since_the_reactants": "Ga3–N126 formed"}, {"state": "the surface after the step", "is": "a minimum", "stiff_vibrations_per_cm": [3518], "bonded_neighbours_Å": {"Ga3": "N13 1.93, N17 1.94, N15 2.00, N126 2.04", "N126": "H127 1.02, Ga6 2.04, Ga3 2.04, Ga1 2.06"}, "bader_charges_e": {"Ga3": 1.64, "N126": -1.41}, "gap_eV": {"r²SCAN+rVV10": 3.15, "HSE06-D3(BJ)": 4.04}, "band_edges_from_the_vacuum_eV": {"r²SCAN+rVV10": {"highest_filled": -6.61, "lowest_empty": -3.45}, "HSE06-D3(BJ)": {"highest_filled": -7.12, "lowest_empty": -3.08}}, "dipole_e_Å": 0.95, "other_bonds_since_the_reactants": "Ga3–N126 formed"}, {"state": "the leaving gas", "is": "a molecule of H₂", "lengths_Å": {"H128–H125": 0.74}, "stiff_vibrations_per_cm": [4430], "bonded_neighbours_Å": {"H125": "H128 0.74", "H128": "H125 0.74"}, "bader_charges_e": {"H125": 0.0, "H128": 0.0}, "homo_lumo_gap_eV": {"r²SCAN+rVV10": 10.91, "HSE06-D3(BJ)": 11.49}}]}, "structures": {"about": "Positions in Å of the reacting groups and the atoms that hold them, with the vacuum along +z. The slab is periodic in its plane, so two bonded atoms may be printed a cell apart. The minima and saddles are r²SCAN+rVV10's.", "the path's start": "Ga1 3.65 0.16 16.36; Ga3 0.87 1.58 16.49; Ga6 3.64 2.99 16.36; N13 1.81 0.02 15.77; N15 -0.94 1.56 15.73; N17 1.82 3.16 15.77; H125 0.73 1.62 18.04; N126 3.53 1.58 17.88; H127 4.39 1.58 18.43; H128 2.75 1.58 18.53", "the saddle": "Ga1 3.66 0.19 16.44; Ga3 0.96 1.58 16.24; Ga6 3.65 2.96 16.45; N13 1.82 -0.02 15.73; N15 -0.91 1.58 15.77; N17 1.82 3.19 15.73; H125 0.49 1.56 18.17; N126 3.16 1.58 17.76; H127 3.55 1.57 18.70; H128 1.31 1.57 18.17", "the path's end": "Ga1 3.58 0.15 16.37; Ga3 1.11 1.58 16.37; Ga6 3.57 3.00 16.38; N13 1.80 -0.06 15.64; N15 -0.82 1.58 15.87; N17 1.80 3.24 15.64; H125 -2.00 2.92 18.43; N126 2.75 1.58 17.59; H127 2.76 1.58 18.61; H128 -1.76 3.64 18.42"}, "notes_on_the_results": {"doubts": ["As relaxed, the surface differs from the surface as it was built and described: it has gained 1 Ga–N bond.", "As the surface before the step was relaxed, Ga1–N126 formed, so it may differ from its description."]}, "run_times": ["relaxations with the learned potential PET-MAD and D3(BJ) (128 atoms): 127 s on 8 vCPUs (AMD EPYC).", "search for the step's paths with the learned potential PET-MAD and D3(BJ) (128 atoms): 1,137 s on 16 vCPUs (AMD EPYC).", "r²SCAN+rVV10 relaxation in our DFT code, with the learned potential PET-MAD choosing the steps, 2 runs (126 to 128 atoms): 89 to 233 s each on 16 vCPUs (AMD EPYC).", "r²SCAN+rVV10 single point in our DFT code, with a search for lower electronic states, 7 runs (126 to 128 atoms): 164 to 691 s each on 16 vCPUs (AMD EPYC, Intel Xeon).", "r²SCAN+rVV10 search for saddles and their ends in our DFT code, with the learned potential PET-MAD choosing the steps (128 atoms): 3,771 s on 16 vCPUs (AMD EPYC).", "r²SCAN+rVV10 relaxation of a molecule in our DFT code, with the learned potential PET-MAD choosing the steps (2 atoms): 23 s on 8 vCPUs (AMD EPYC).", "r²SCAN+rVV10 single point of a molecule in our DFT code, with a search for lower electronic states (2 atoms): 27 s on 8 vCPUs (AMD EPYC).", "rev-vdW-DF2 single point of a molecule in our DFT code, with a search for lower electronic states (2 atoms): 18 s on 8 vCPUs (AMD EPYC).", "RPBE single point of a molecule in our DFT code, with a search for lower electronic states (2 atoms): 11 s on 8 vCPUs (AMD EPYC).", "HSE06-D3(BJ) single point of a molecule in our DFT code, with a search for lower electronic states (2 atoms): 19 s on 8 vCPUs (AMD EPYC).", "ωB97M-V single point of a molecule in our DFT code, with a search for lower electronic states (2 atoms): 46 s on 8 vCPUs (AMD EPYC).", "rev-vdW-DF2 single point in our DFT code, with a search for lower electronic states (128 atoms): 133 s on 16 vCPUs (AMD EPYC).", "RPBE single point in our DFT code, with a search for lower electronic states (128 atoms): 146 s on 16 vCPUs (AMD EPYC).", "HSE06-D3(BJ) single point in our DFT code, with a search for lower electronic states (128 atoms): 25 s on one H200.", "ωB97M-V single point in our DFT code, with a search for lower electronic states (128 atoms): 61 s on one H200.", "rev-vdW-DF2 single points on 3 structures in our DFT code, with a search for lower electronic states (128 atoms): 338 s on 16 vCPUs (AMD EPYC).", "RPBE single points on 3 structures in our DFT code, with a search for lower electronic states (128 atoms): 281 s on 16 vCPUs (AMD EPYC).", "HSE06-D3(BJ) single points on 3 structures in our DFT code, with a search for lower electronic states (128 atoms): 69 s on one H200.", "ωB97M-V single points on 3 structures in our DFT code, with a search for lower electronic states (128 atoms): 183 s on one H200.", "r²SCAN+rVV10 force constants by finite differences in our DFT code, 4 runs (126 to 128 atoms): 729 to 995 s each on 16 vCPUs (AMD EPYC).", "r²SCAN+rVV10 force constants by finite differences in our DFT code (2 atoms): 32 s on 8 vCPUs (AMD EPYC)."]}